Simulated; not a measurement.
{"material": "ZrGa₂ on 3C-SiC(001)", "family": "contacts to silicon carbide", "design": {"semiconductor": "3C-SiC", "face": "(001)", "contact": "ZrGa2"}, "name": "ZrGa₂ on 3C-SiC(001)", "semiconductor": "3C-SiC", "semiconductor_face": "(001)", "contact": "ZrGa2", "contact_structure": "relaxed from COD 1522709", "contact_space_group": "Cmmm", "spin": "none, so any magnetic order is left out", "terminating_element": null, "segregated_element": null, "method": "Periodic cells of alternating semiconductor and contact, each with two interfaces and its own orientation of the contact, which takes the strain. The learned potential PET-MAD chose each cell's endings and arrangement. Our DFT code then relaxed all but the semiconductor's middle in r²SCAN (PAW, 480 eV). A barrier joins r²SCAN's Fermi level to the bulk's HSE06 band edges through the electrostatic potential in that middle, with spin–orbit coupling in the valence edge. It and the interface energy are means of the cell's two interfaces. The interface energy is against the bulk semiconductor and the strained contact, whose strain energy is the learned potential's, at the chemical potentials given, which are in the middle of any range that is left free, and against the pure element for any added atoms. That with no reservoir has each cell at the potentials that favour it least, of those that the two crystals allow. A relaxation has settled once its forces are under 0.12 eV/Å and the next step promises under 0.03 eV, or once they are under 0.35 eV/Å and two steps have gained under 0.03 eV.", "check_against_measurements": {"summary": "This method failed its comparison with measurements on such contacts. Against 8 published barriers of cleanly laid or reacted contacts on bare 6H-SiC, it was 0.39 eV off (root mean square), and 0.18 eV too high on average. Seven more, on oxygen-covered 3C-SiC, were 0.71 eV too low. Over all 15, the difference between two contacts was 0.51 eV off, which is worse than the 0.41 eV of predicting none, and had the right sign in only 12 of 23 pairs that differ by 0.2 eV or more. Most compounds, and interface energies, are unchecked. The calculated gaps are 0.11 to 0.14 eV under the measured ones in Hara's thesis (Kyoto University). So these values are this method's, and aren't known to be a real contact's.", "properties": {}}, "notes": ["every interface is clean and at 0 K; the search lets the outer 3 to 4 Å of each crystal mix, which for a reactive metal can take up most or all of the contact, as that may be only 11 Å thick", "the search is short and can miss the lowest arrangement, and the barriers have no image lowering or band bending", "the k-mesh is shifted to leave out the zone's centre, so states at a band's very edge aren't sampled; a negative barrier means that the Fermi level lies in the band, and its size is rough", "VASP supplied the band edges' small steps from the k-mesh to the true extrema, and the spin–orbit shift"], "electron_barrier_eV": 0.48, "hole_barrier_eV": 1.74, "hse06_band_gap_eV": 2.22, "interface_energy_J_per_m2": 2.05, "interface_energy_with_no_reservoir_J_per_m2": 2.93, "values_are": "means over the cells", "cells_without_a_result": 0, "barrier_standard_error_eV": 0.16, "barrier_standard_error_is": "from the 0.27 eV by which such a contact's cells usually scatter", "chemical_potentials_against_the_elements_eV": {"Si": -0.36, "C": -0.36, "Zr": -0.93, "Ga": -0.46}, "cells": [{"contact_face": "(130)", "contact_strains_percent": [5.5, -1.0], "area_angstrom2": 75.8, "formula": "C72Ga34Si82Zr22", "electron_barrier_eV": 0.51, "hole_barrier_eV": 1.71, "interface_energy_J_per_m2": 1.93, "k_mesh": [4, 4, 1], "largest_force_eV_per_angstrom": 0.094, "relaxation_settled": true, "thickest_mixed_layer_angstrom": 0.0, "contact_atoms": 56, "contact_atoms_over_3.6_angstrom_from_the_semiconductors": 38, "structure_from_the_learned_potential": {"lattice_angstrom": [[6.157, 6.157, 0.0], [-6.157, 6.157, 0.0], [1.758, -1.763, 36.053]], "species": ["Zr", "Zr", "Ga", "Ga", "Zr", "Zr", "Ga", "Ga", "Ga", "Ga", "Ga", "Ga", "Zr", "Zr", "Zr", "Zr", "Ga", "Ga", "Zr", "Si", "Si", "Si", "Si", "Si", "Si", "Si", "Si", "Si", "C", "C", "C", "C", "C", "C", "C", "C", "Si", "Si", "Si", "Si", "Si", "Si", "Si", "Si", "C", "C", "C", "C", "C", "C", "C", "C", "Si", "Si", "Si", "Si", "Si", "Si", "Si", "Si", "C", "C", "C", "C", "C", "C", "C", "C", "Si", "Si", "Si", "Si", "Si", "Si", "Si", "Si", "C", "C", "C", "C", "C", "C", "C", "C", "Si", "Si", "Si", "Si", "Si", "Si", "Si", "Si", "C", "C", "C", "C", "C", "C", "C", "C", "Si", "Si", "Si", "Si", "Si", "Si", "Si", "Si", "C", "C", "C", "C", "C", "C", "C", "C", "Si", "Si", "Si", "Si", "Si", "Si", "Si", "Si", "C", "C", "C", "C", "C", "C", "C", "C", "Si", "Si", "Si", "Si", "Si", "Si", "Si", "Si", "C", "C", "C", "C", "C", "C", "C", "C", "Si", "Si", "Si", "Si", "Si", "Si", "Si", "Si", "C", "C", "C", "C", "C", "C", "C", "C", "Si", "Si", "Si", "Si", "Si", "Si", "Si", "Si", "Si", "Zr", "Ga", "Ga", "Zr", "Zr", "Zr", "Zr", "Ga", "Ga", "Ga", "Ga", "Ga", "Ga", "Zr", "Zr", "Ga", "Ga", "Zr", "Zr", "Ga", "Ga", "Ga", "Ga", "Ga", "Ga", "Zr", "Zr", "Ga", "Ga", "Zr", "Zr", "Ga", "Ga", "Ga", "Ga", "Ga", "Ga"], "cartesian_positions_angstrom": [[-0.826, 5.346, -15.87], [2.331, 8.558, -15.87], [-2.785, 7.246, -15.684], [0.521, 10.612, -15.655], [4.542, 6.239, -15.442], [1.516, 3.144, -15.438], [-1.889, 9.66, -14.723], [1.796, 5.916, -14.612], [-0.01, 7.729, -14.361], [-1.323, 2.878, -14.187], [-5.019, 6.603, -14.143], [-3.048, 4.656, -12.708], [-2.541, 7.56, -12.91], [0.189, 10.311, -12.866], [2.563, 7.867, -12.76], [-0.121, 5.11, -12.744], [5.116, 6.746, -12.568], [1.056, 2.576, -12.554], [3.087, 4.641, -12.594], [0.001, 7.731, -11.865], [-4.275, 7.723, -10.419], [1.289, 10.732, -10.395], [-1.445, 10.748, -10.4], [4.281, 7.692, -10.4], [1.444, 4.66, -10.384], [-1.304, 4.654, -10.366], [-1.711, 7.711, -10.232], [1.7, 7.689, -10.195], [-4.609, 6.155, -9.357], [-1.546, 3.086, -9.328], [4.605, 6.168, -9.305], [1.558, 3.08, -9.301], [-1.543, 6.142, -9.216], [-1.536, 9.26, -9.209], [1.534, 9.268, -9.21], [1.533, 6.141, -9.185], [-0.003, 0.027, -8.231], [0.009, 3.058, -8.222], [-3.096, 6.141, -8.18], [-3.067, 3.105, -8.171], [3.07, 3.102, -8.161], [3.091, 6.142, -8.155], [-0.006, 9.245, -8.137], [-0.004, 6.158, -8.132], [0.001, 1.541, -7.107], [-3.092, 7.695, -7.094], [-0.0, 10.809, -7.094], [-0.002, 4.592, -7.09], [3.093, 7.706, -7.09], [-3.08, 4.625, -7.075], [3.08, 4.621, -7.058], [-0.004, 7.702, -7.058], [-1.532, 1.542, -5.997], [1.534, 1.541, -5.998], [-4.623, 4.627, -5.992], [-1.537, 4.614, -5.99], [-1.55, 7.697, -5.988], [-1.534, 10.785, -5.986], [1.547, 7.7, -5.989], [1.535, 4.613, -5.987], [-1.538, 3.078, -4.9], [-1.54, 6.156, -4.901], [-4.619, 6.163, -4.901], [1.537, 3.076, -4.899], [1.538, 6.158, -4.901], [1.539, 9.242, -4.902], [-1.539, 9.239, -4.9], [4.62, 6.164, -4.899], [0.0, 0.0, -3.81], [0.0, 3.079, -3.81], [-3.079, 3.079, -3.81], [-3.079, 6.157, -3.81], [3.079, 3.079, -3.81], [3.079, 6.157, -3.81], [0.0, 6.157, -3.81], [0.0, 9.236, -3.81], [0.0, 1.539, -2.721], [0.0, 4.618, -2.721], [-3.079, 4.618, -2.721], [-3.079, 7.696, -2.721], [3.079, 4.618, -2.721], [3.079, 7.696, -2.721], [0.0, 7.696, -2.721], [0.0, 10.775, -2.721], [1.539, 10.775, -1.633], [1.539, 1.539, -1.633], [4.618, 7.696, -1.633], [-1.539, 4.618, -1.633], [-1.539, 7.696, -1.633], [4.618, 4.618, -1.633], [1.539, 4.618, -1.633], [1.539, 7.696, -1.633], [-4.618, 6.157, -0.544], [1.539, 3.079, -0.544], [-1.539, 3.079, -0.544], [-1.539, 6.157, -0.544], [-1.539, 9.236, -0.544], [4.618, 6.157, -0.544], [1.539, 6.157, -0.544], [1.539, 9.236, -0.544], [-3.079, 3.079, 0.544], [-3.079, 6.157, 0.544], [0.0, 0.0, 0.544], [0.0, 3.079, 0.544], [0.0, 6.157, 0.544], [0.0, 9.236, 0.544], [3.079, 3.079, 0.544], [3.079, 6.157, 0.544], [-3.079, 4.618, 1.633], [-3.079, 7.696, 1.633], [0.0, 1.539, 1.633], [0.0, 4.618, 1.633], [0.0, 7.696, 1.633], [0.0, 10.775, 1.633], [3.079, 4.618, 1.633], [3.079, 7.696, 1.633], [4.618, 7.696, 2.721], [-1.539, 4.618, 2.721], [-4.618, 4.618, 2.721], [1.539, 1.539, 2.721], [1.539, 4.618, 2.721], [1.539, 7.696, 2.721], [-1.539, 7.696, 2.721], [4.618, 4.618, 2.721], [-1.539, 3.079, 3.81], [-1.539, 6.157, 3.81], [-4.618, 6.157, 3.81], [1.539, 3.079, 3.81], [1.539, 6.157, 3.81], [1.539, 9.236, 3.81], [-1.539, 9.236, 3.81], [4.618, 6.157, 3.81], [-0.001, -0.012, 4.899], [0.001, 3.084, 4.898], [-3.083, 3.072, 4.897], [-3.073, 6.161, 4.897], [3.083, 3.073, 4.901], [3.075, 6.158, 4.9], [0.0, 6.162, 4.906], [-0.0, 9.23, 4.906], [0.001, 1.535, 5.968], [-3.079, 4.618, 5.968], [3.081, 4.615, 5.984], [3.05, 7.692, 5.999], [0.005, 4.629, 5.998], [-3.049, 7.696, 6.004], [-0.005, 10.759, 6.004], [-0.003, 7.698, 6.014], [4.615, 7.689, 7.044], [-4.613, 7.688, 7.046], [-1.558, 4.627, 7.066], [-4.598, 4.606, 7.071], [1.561, 4.628, 7.08], [4.597, 4.597, 7.091], [1.514, 7.702, 7.128], [-1.516, 7.691, 7.14], [-1.56, 3.069, 8.097], [1.567, 3.072, 8.119], [-4.6, 6.158, 8.118], [4.597, 6.15, 8.127], [1.537, 9.25, 8.209], [-1.533, 6.142, 8.214], [1.54, 6.149, 8.236], [-1.545, 9.241, 8.267], [-0.012, 3.237, 9.105], [0.01, 12.134, 9.142], [3.108, 6.392, 9.274], [3.116, 9.128, 9.295], [-3.11, 6.26, 9.308], [-3.126, 8.981, 9.302], [-0.01, 5.817, 9.306], [0.023, 9.577, 9.329], [0.038, 1.535, 10.768], [-3.049, 4.621, 11.499], [1.04, 8.749, 11.463], [-0.952, 6.647, 11.472], [3.572, 7.563, 11.654], [0.177, 4.096, 11.676], [-3.539, 7.882, 11.777], [-0.141, 11.304, 11.824], [3.124, 4.643, 11.606], [1.333, 6.374, 13.096], [-1.082, 8.815, 13.06], [0.036, 1.518, 13.267], [-1.775, 3.325, 13.518], [-4.193, 5.798, 13.624], [1.615, 9.207, 14.351], [-1.461, 6.069, 14.355], [-3.24, 8.21, 14.564], [-0.451, 11.053, 14.591], [0.862, 3.859, 14.78], [3.81, 6.859, 14.779], [-1.826, 3.371, 16.052], [1.17, 6.53, 15.829], [0.297, 1.248, 16.048], [3.384, 4.336, 16.031], [-3.699, 5.244, 16.205], [-0.691, 8.404, 16.037], [-0.217, 11.051, 17.368], [-3.335, 7.918, 17.352], [3.974, 6.834, 17.482], [0.915, 3.754, 17.48], [1.988, 8.75, 17.608], [-1.035, 5.712, 17.594], [-3.678, 5.235, 18.924], [-0.687, 8.388, 18.755], [-1.589, 3.153, 18.927], [1.477, 6.229, 18.921], [0.608, 0.938, 19.134], [3.597, 4.107, 18.904]]}, "structure_relaxed_in_r2scan": {"lattice_angstrom": [[6.157, 6.157, 0.0], [-6.157, 6.157, 0.0], [1.732, -1.731, 36.122]], "species": ["Zr", "Zr", "Ga", "Ga", "Zr", "Zr", "Ga", "Ga", "Ga", "Ga", "Ga", "Ga", "Zr", "Zr", "Zr", "Zr", "Ga", "Ga", "Zr", "Si", "Si", "Si", "Si", "Si", "Si", "Si", "Si", "Si", "C", "C", "C", "C", "C", "C", "C", "C", "Si", "Si", "Si", "Si", "Si", "Si", "Si", "Si", "C", "C", "C", "C", "C", "C", "C", "C", "Si", "Si", "Si", "Si", "Si", "Si", "Si", "Si", "C", "C", "C", "C", "C", "C", "C", "C", "Si", "Si", "Si", "Si", "Si", "Si", "Si", "Si", "C", "C", "C", "C", "C", "C", "C", "C", "Si", "Si", "Si", "Si", "Si", "Si", "Si", "Si", "C", "C", "C", "C", "C", "C", "C", "C", "Si", "Si", "Si", "Si", "Si", "Si", "Si", "Si", "C", "C", "C", "C", "C", "C", "C", "C", "Si", "Si", "Si", "Si", "Si", "Si", "Si", "Si", "C", "C", "C", "C", "C", "C", "C", "C", "Si", "Si", "Si", "Si", "Si", "Si", "Si", "Si", "C", "C", "C", "C", "C", "C", "C", "C", "Si", "Si", "Si", "Si", "Si", "Si", "Si", "Si", "C", "C", "C", "C", "C", "C", "C", "C", "Si", "Si", "Si", "Si", "Si", "Si", "Si", "Si", "Si", "Zr", "Ga", "Ga", "Zr", "Zr", "Zr", "Zr", "Ga", "Ga", "Ga", "Ga", "Ga", "Ga", "Zr", "Zr", "Ga", "Ga", "Zr", "Zr", "Ga", "Ga", "Ga", "Ga", "Ga", "Ga", "Zr", "Zr", "Ga", "Ga", "Zr", "Zr", "Ga", "Ga", "Ga", "Ga", "Ga", "Ga"], "cartesian_positions_angstrom": [[-0.798, 5.372, -15.909], [2.309, 8.512, -15.924], [-2.792, 7.206, -15.708], [0.5, 10.565, -15.682], [4.57, 6.249, -15.425], [1.515, 3.116, -15.433], [-1.923, 9.696, -14.708], [1.774, 5.904, -14.616], [-0.023, 7.759, -14.378], [-1.342, 2.891, -14.256], [-4.984, 6.576, -14.122], [-3.085, 4.688, -12.681], [-2.535, 7.587, -12.943], [0.189, 10.335, -12.86], [2.582, 7.872, -12.803], [-0.174, 5.078, -12.736], [5.15, 6.819, -12.597], [1.061, 2.542, -12.572], [3.078, 4.681, -12.57], [0.018, 7.727, -11.884], [-4.27, 7.75, -10.416], [1.288, 10.741, -10.386], [-1.463, 10.725, -10.386], [4.288, 7.658, -10.389], [1.463, 4.671, -10.37], [-1.325, 4.643, -10.349], [-1.712, 7.7, -10.235], [1.708, 7.69, -10.197], [-4.611, 6.172, -9.358], [-1.548, 3.065, -9.325], [4.596, 6.148, -9.287], [1.565, 3.092, -9.286], [-1.538, 6.138, -9.213], [-1.53, 9.239, -9.197], [1.534, 9.264, -9.212], [1.531, 6.149, -9.178], [-0.004, 0.03, -8.225], [0.01, 3.05, -8.213], [-3.096, 6.14, -8.178], [-3.07, 3.102, -8.168], [3.076, 3.101, -8.149], [3.086, 6.134, -8.142], [-0.001, 9.235, -8.133], [-0.004, 6.16, -8.127], [0.002, 1.538, -7.096], [-3.091, 7.692, -7.088], [0.003, 10.803, -7.095], [-0.003, 4.592, -7.09], [3.088, 7.703, -7.084], [-3.08, 4.622, -7.073], [3.081, 4.617, -7.048], [-0.002, 7.698, -7.048], [-1.534, 1.541, -5.995], [1.535, 1.538, -5.994], [-4.623, 4.624, -5.991], [-1.536, 4.613, -5.99], [-1.548, 7.696, -5.984], [-1.531, 10.784, -5.984], [1.546, 7.698, -5.983], [1.533, 4.61, -5.984], [-1.539, 3.077, -4.9], [-1.54, 6.154, -4.9], [-4.619, 6.159, -4.9], [1.537, 3.074, -4.897], [1.539, 6.154, -4.899], [1.539, 9.24, -4.9], [-1.539, 9.239, -4.9], [4.62, 6.163, -4.898], [0.0, 0.0, -3.81], [0.0, 3.079, -3.81], [-3.079, 3.079, -3.81], [-3.079, 6.157, -3.81], [3.079, 3.079, -3.81], [3.079, 6.157, -3.81], [0.0, 6.157, -3.81], [0.0, 9.236, -3.81], [0.0, 1.539, -2.721], [0.0, 4.618, -2.721], [-3.079, 4.618, -2.721], [-3.079, 7.696, -2.721], [3.079, 4.618, -2.721], [3.079, 7.696, -2.721], [0.0, 7.696, -2.721], [0.0, 10.775, -2.721], [1.539, 10.775, -1.633], [1.539, 1.539, -1.633], [4.618, 7.696, -1.633], [-1.539, 4.618, -1.633], [-1.539, 7.696, -1.633], [4.618, 4.618, -1.633], [1.539, 4.618, -1.633], [1.539, 7.696, -1.633], [-4.618, 6.157, -0.544], [1.539, 3.079, -0.544], [-1.539, 3.079, -0.544], [-1.539, 6.157, -0.544], [-1.539, 9.236, -0.544], [4.618, 6.157, -0.544], [1.539, 6.157, -0.544], [1.539, 9.236, -0.544], [-3.079, 3.079, 0.544], [-3.079, 6.157, 0.544], [0.0, 0.0, 0.544], [0.0, 3.079, 0.544], [0.0, 6.157, 0.544], [0.0, 9.236, 0.544], [3.079, 3.079, 0.544], [3.079, 6.157, 0.544], [-3.079, 4.618, 1.633], [-3.079, 7.696, 1.633], [0.0, 1.539, 1.633], [0.0, 4.618, 1.633], [0.0, 7.696, 1.633], [0.0, 10.775, 1.633], [3.079, 4.618, 1.633], [3.079, 7.696, 1.633], [4.618, 7.696, 2.721], [-1.539, 4.618, 2.721], [-4.618, 4.618, 2.721], [1.539, 1.539, 2.721], [1.539, 4.618, 2.721], [1.539, 7.696, 2.721], [-1.539, 7.696, 2.721], [4.618, 4.618, 2.721], [-1.539, 3.079, 3.81], [-1.539, 6.157, 3.81], [-4.618, 6.157, 3.81], [1.539, 3.079, 3.81], [1.539, 6.157, 3.81], [1.539, 9.236, 3.81], [-1.539, 9.236, 3.81], [4.618, 6.157, 3.81], [-0.0, -0.01, 4.895], [0.001, 3.084, 4.894], [-3.084, 3.073, 4.895], [-3.073, 6.165, 4.895], [3.083, 3.073, 4.901], [3.076, 6.16, 4.899], [0.001, 6.162, 4.904], [-0.0, 9.232, 4.904], [0.002, 1.537, 5.959], [-3.08, 4.62, 5.959], [3.082, 4.616, 5.982], [3.053, 7.692, 5.999], [0.007, 4.627, 5.994], [-3.051, 7.699, 6.005], [-0.005, 10.762, 5.999], [-0.001, 7.698, 6.005], [4.621, 7.691, 7.037], [-4.618, 7.695, 7.043], [-1.562, 4.624, 7.053], [-4.595, 4.615, 7.06], [1.563, 4.626, 7.078], [4.6, 4.599, 7.088], [1.511, 7.705, 7.122], [-1.509, 7.691, 7.134], [-1.547, 3.069, 8.088], [1.568, 3.073, 8.123], [-4.614, 6.166, 8.106], [4.599, 6.157, 8.123], [1.553, 9.26, 8.194], [-1.549, 6.134, 8.196], [1.526, 6.148, 8.234], [-1.525, 9.241, 8.268], [-0.007, 3.246, 9.107], [0.004, 12.138, 9.144], [3.103, 6.372, 9.258], [3.131, 9.156, 9.279], [-3.128, 6.231, 9.296], [-3.112, 8.981, 9.296], [-0.038, 5.826, 9.298], [0.054, 9.581, 9.325], [0.039, 1.552, 10.793], [-3.009, 4.614, 11.478], [1.009, 8.752, 11.48], [-0.873, 6.684, 11.504], [3.546, 7.519, 11.644], [0.18, 4.115, 11.711], [-3.513, 7.882, 11.77], [-0.105, 11.313, 11.853], [3.154, 4.608, 11.594], [1.357, 6.35, 13.16], [-1.112, 8.863, 13.03], [0.069, 1.51, 13.285], [-1.785, 3.307, 13.523], [-4.15, 5.766, 13.616], [1.584, 9.204, 14.34], [-1.439, 6.103, 14.331], [-3.281, 8.188, 14.59], [-0.483, 11.053, 14.616], [0.827, 3.843, 14.828], [3.839, 6.888, 14.814], [-1.851, 3.379, 16.054], [1.186, 6.514, 15.876], [0.314, 1.225, 16.105], [3.369, 4.36, 16.063], [-3.709, 5.27, 16.198], [-0.675, 8.41, 16.079], [-0.239, 11.047, 17.412], [-3.332, 7.954, 17.394], [3.964, 6.848, 17.51], [0.891, 3.763, 17.518], [2.0, 8.783, 17.634], [-1.068, 5.715, 17.617], [-3.705, 5.281, 18.952], [-0.686, 8.403, 18.83], [-1.596, 3.167, 18.968], [1.426, 6.27, 18.92], [0.556, 0.987, 19.153], [3.581, 4.104, 18.974]]}}, {"contact_face": "(001)", "contact_strains_percent": [3.0, -4.6], "area_angstrom2": 75.8, "formula": "C78Ga38Si80Zr24", "electron_barrier_eV": 0.56, "hole_barrier_eV": 1.67, "interface_energy_J_per_m2": 2.05, "k_mesh": [4, 4, 1], "largest_force_eV_per_angstrom": 0.088, "relaxation_settled": true, "thickest_mixed_layer_angstrom": 0.0, "contact_atoms": 62, "contact_atoms_over_3.6_angstrom_from_the_semiconductors": 44, "structure_from_the_learned_potential": {"lattice_angstrom": [[6.157, 6.157, 0.0], [-6.157, 6.157, 0.0], [-1.279, 4.55, 36.987]], "species": ["Ga", "Ga", "Ga", "Ga", "Ga", "Ga", "Ga", "Ga", "Ga", "Ga", "Zr", "Zr", "Zr", "Zr", "Zr", "Zr", "Ga", "C", "C", "C", "C", "C", "C", "Si", "Si", "Si", "Si", "Si", "Si", "Si", "Si", "C", "C", "C", "C", "C", "C", "C", "C", "Si", "Si", "Si", "Si", "Si", "Si", "Si", "Si", "C", "C", "C", "C", "C", "C", "C", "C", "Si", "Si", "Si", "Si", "Si", "Si", "Si", "Si", "C", "C", "C", "C", "C", "C", "C", "C", "Si", "Si", "Si", "Si", "Si", "Si", "Si", "Si", "C", "C", "C", "C", "C", "C", "C", "C", "Si", "Si", "Si", "Si", "Si", "Si", "Si", "Si", "C", "C", "C", "C", "C", "C", "C", "C", "Si", "Si", "Si", "Si", "Si", "Si", "Si", "Si", "C", "C", "C", "C", "C", "C", "C", "C", "Si", "Si", "Si", "Si", "Si", "Si", "Si", "Si", "C", "C", "C", "C", "C", "C", "C", "C", "Si", "Si", "Si", "Si", "Si", "Si", "Si", "Si", "C", "C", "C", "C", "C", "C", "C", "C", "Si", "Si", "Si", "Si", "Si", "Si", "Si", "Si", "C", "C", "C", "C", "C", "C", "C", "C", "Si", "Si", "Si", "Si", "Si", "Si", "Si", "Si", "Zr", "Zr", "Zr", "Zr", "Ga", "Zr", "Zr", "Ga", "Ga", "Ga", "Ga", "Ga", "Ga", "Ga", "Ga", "Ga", "Ga", "Ga", "Zr", "Zr", "Zr", "Zr", "Zr", "Zr", "Ga", "Ga", "Ga", "Ga", "Ga", "Ga", "Ga", "Ga", "Ga", "Ga", "Ga", "Ga", "Zr", "Zr", "Zr", "Zr", "Zr", "Zr", "Ga", "Ga", "Ga"], "cartesian_positions_angstrom": [[-3.444, 4.705, -15.152], [2.82, 6.891, -15.095], [-3.305, 8.738, -15.068], [0.908, 4.669, -15.073], [-5.358, 6.945, -15.075], [0.712, 8.703, -15.04], [-1.264, 2.608, -15.052], [-1.173, 10.87, -14.998], [-1.317, 6.873, -14.962], [-1.212, 4.644, -13.328], [4.936, 6.741, -13.056], [2.677, 9.118, -13.008], [0.877, 6.489, -12.939], [-3.573, 6.303, -12.909], [-1.383, 8.982, -12.869], [1.153, 3.044, -12.745], [3.169, 5.028, -11.842], [3.092, 7.357, -11.562], [-0.12, 4.63, -11.555], [-3.066, 7.962, -11.523], [0.084, 1.412, -11.497], [-3.308, 4.604, -11.486], [-0.001, 7.891, -11.47], [-1.672, 4.624, -10.475], [4.645, 7.627, -10.399], [1.544, 7.69, -10.386], [-1.546, 7.767, -10.371], [-4.584, 7.714, -10.358], [1.317, 4.635, -10.334], [-1.083, 10.768, -10.281], [1.4, 10.779, -10.282], [-1.561, 3.068, -9.345], [-1.568, 6.166, -9.328], [1.504, 6.172, -9.256], [1.512, 3.093, -9.254], [1.55, 9.204, -9.24], [4.661, 6.156, -9.231], [-4.606, 6.191, -9.227], [-1.511, 9.248, -9.214], [-0.035, 3.08, -8.191], [3.084, 6.141, -8.19], [-3.065, 3.069, -8.189], [-0.039, 6.163, -8.186], [-3.067, 6.169, -8.177], [3.08, 3.112, -8.179], [0.022, 0.027, -8.13], [0.018, 9.215, -8.13], [-0.021, 4.621, -7.1], [-3.066, 4.617, -7.096], [3.083, 7.687, -7.093], [-3.076, 7.715, -7.089], [3.073, 4.628, -7.078], [0.017, 10.779, -7.066], [-0.008, 1.565, -7.065], [-0.008, 7.679, -7.064], [1.528, 4.621, -6.0], [1.543, 7.687, -5.993], [1.543, 1.552, -5.992], [-1.542, 4.618, -5.991], [-4.603, 4.618, -5.989], [-1.537, 10.778, -5.989], [4.612, 7.699, -5.986], [-1.545, 7.698, -5.984], [-1.542, 3.082, -4.898], [-1.543, 6.156, -4.898], [-4.615, 6.162, -4.903], [1.538, 3.087, -4.901], [1.538, 6.153, -4.9], [1.543, 9.232, -4.903], [-1.54, 9.239, -4.898], [4.618, 6.158, -4.899], [0.0, 0.0, -3.81], [0.0, 3.079, -3.81], [-3.079, 3.079, -3.81], [-3.079, 6.157, -3.81], [3.079, 3.079, -3.81], [3.079, 6.157, -3.81], [0.0, 6.157, -3.81], [0.0, 9.236, -3.81], [0.0, 1.539, -2.721], [0.0, 4.618, -2.721], [-3.079, 4.618, -2.721], [-3.079, 7.696, -2.721], [3.079, 4.618, -2.721], [3.079, 7.696, -2.721], [0.0, 7.696, -2.721], [0.0, 10.775, -2.721], [1.539, 10.775, -1.633], [1.539, 1.539, -1.633], [4.618, 7.696, -1.633], [-1.539, 4.618, -1.633], [-1.539, 7.696, -1.633], [4.618, 4.618, -1.633], [1.539, 4.618, -1.633], [1.539, 7.696, -1.633], [-4.618, 6.157, -0.544], [1.539, 3.079, -0.544], [-1.539, 3.079, -0.544], [-1.539, 6.157, -0.544], [-1.539, 9.236, -0.544], [4.618, 6.157, -0.544], [1.539, 6.157, -0.544], [1.539, 9.236, -0.544], [-3.079, 3.079, 0.544], [-3.079, 6.157, 0.544], [0.0, 0.0, 0.544], [0.0, 3.079, 0.544], [0.0, 6.157, 0.544], [0.0, 9.236, 0.544], [3.079, 3.079, 0.544], [3.079, 6.157, 0.544], [-3.079, 4.618, 1.633], [-3.079, 7.696, 1.633], [0.0, 1.539, 1.633], [0.0, 4.618, 1.633], [0.0, 7.696, 1.633], [0.0, 10.775, 1.633], [3.079, 4.618, 1.633], [3.079, 7.696, 1.633], [4.618, 7.696, 2.721], [-1.539, 4.618, 2.721], [-4.618, 4.618, 2.721], [1.539, 1.539, 2.721], [1.539, 4.618, 2.721], [1.539, 7.696, 2.721], [-1.539, 7.696, 2.721], [4.618, 4.618, 2.721], [-1.539, 3.079, 3.81], [-1.539, 6.157, 3.81], [-4.618, 6.157, 3.81], [1.539, 3.079, 3.81], [1.539, 6.157, 3.81], [1.539, 9.236, 3.81], [-1.539, 9.236, 3.81], [4.618, 6.157, 3.81], [-0.002, -0.014, 4.901], [-0.001, 3.087, 4.894], [-3.08, 3.077, 4.902], [-3.076, 6.143, 4.902], [3.08, 3.087, 4.894], [3.078, 6.16, 4.904], [0.002, 6.16, 4.903], [0.002, 9.235, 4.901], [-0.009, 1.541, 5.962], [-3.07, 7.698, 5.963], [0.01, 7.7, 5.998], [3.069, 7.7, 5.998], [0.0, 4.624, 6.002], [3.079, 4.624, 6.002], [-0.004, 10.756, 6.01], [-3.073, 4.599, 6.01], [-4.618, 7.681, 7.016], [-1.536, 1.547, 7.059], [-1.542, 7.704, 7.06], [1.54, 4.631, 7.089], [1.541, 10.747, 7.11], [4.611, 4.609, 7.109], [-1.53, 4.609, 7.11], [1.539, 7.711, 7.111], [-4.619, 6.156, 8.103], [1.54, 3.074, 8.11], [4.622, 6.173, 8.147], [-1.543, 6.172, 8.148], [-1.51, 3.062, 8.201], [-1.567, 9.22, 8.202], [1.538, 6.149, 8.218], [1.54, 9.224, 8.252], [-3.114, 6.311, 9.226], [0.034, 0.148, 9.23], [-3.147, 8.957, 9.242], [0.071, 2.8, 9.243], [-0.039, 6.369, 9.266], [3.117, 6.369, 9.264], [3.128, 9.117, 9.356], [-0.046, 9.12, 9.357], [1.549, 4.92, 11.236], [-4.612, 7.402, 11.391], [-2.536, 4.953, 11.559], [-0.516, 11.102, 11.568], [1.555, 9.336, 11.658], [3.521, 7.449, 11.659], [-0.413, 7.452, 11.662], [-0.513, 3.11, 11.718], [-2.546, 9.264, 11.722], [1.548, 3.144, 13.528], [3.558, 5.227, 13.553], [-0.457, 5.229, 13.557], [-2.568, 7.123, 13.555], [-4.602, 5.339, 13.564], [-0.481, 0.965, 13.555], [1.553, 6.992, 13.606], [-2.591, 3.165, 13.644], [-0.455, 9.314, 13.654], [-2.559, 4.991, 15.672], [1.558, 4.949, 15.719], [-0.495, 11.154, 15.674], [3.606, 7.416, 15.637], [-4.601, 7.442, 15.671], [-0.497, 7.408, 15.654], [-0.508, 3.124, 15.698], [-2.537, 9.279, 15.685], [1.553, 9.28, 15.716], [-2.554, 3.124, 17.758], [1.575, 3.106, 17.762], [-0.499, 9.286, 17.746], [3.623, 5.296, 17.756], [-4.606, 5.269, 17.758], [-0.51, 5.261, 17.757], [-2.552, 7.109, 17.754], [1.57, 7.135, 17.739], [-0.506, 0.974, 17.752], [-2.554, 4.984, 19.866], [1.579, 4.981, 19.812], [-0.514, 11.13, 19.837], [3.608, 7.42, 19.844], [-4.615, 7.409, 19.808], [-0.479, 7.409, 19.78], [-0.507, 3.131, 19.826], [-2.54, 9.257, 19.948], [1.568, 9.277, 19.861]]}, "structure_relaxed_in_r2scan": {"lattice_angstrom": [[6.157, 6.157, 0.0], [-6.157, 6.157, 0.0], [-1.412, 4.582, 36.944]], "species": ["Ga", "Ga", "Ga", "Ga", "Ga", "Ga", "Ga", "Ga", "Ga", "Ga", "Zr", "Zr", "Zr", "Zr", "Zr", "Zr", "Ga", "C", "C", "C", "C", "C", "C", "Si", "Si", "Si", "Si", "Si", "Si", "Si", "Si", "C", "C", "C", "C", "C", "C", "C", "C", "Si", "Si", "Si", "Si", "Si", "Si", "Si", "Si", "C", "C", "C", "C", "C", "C", "C", "C", "Si", "Si", "Si", "Si", "Si", "Si", "Si", "Si", "C", "C", "C", "C", "C", "C", "C", "C", "Si", "Si", "Si", "Si", "Si", "Si", "Si", "Si", "C", "C", "C", "C", "C", "C", "C", "C", "Si", "Si", "Si", "Si", "Si", "Si", "Si", "Si", "C", "C", "C", "C", "C", "C", "C", "C", "Si", "Si", "Si", "Si", "Si", "Si", "Si", "Si", "C", "C", "C", "C", "C", "C", "C", "C", "Si", "Si", "Si", "Si", "Si", "Si", "Si", "Si", "C", "C", "C", "C", "C", "C", "C", "C", "Si", "Si", "Si", "Si", "Si", "Si", "Si", "Si", "C", "C", "C", "C", "C", "C", "C", "C", "Si", "Si", "Si", "Si", "Si", "Si", "Si", "Si", "C", "C", "C", "C", "C", "C", "C", "C", "Si", "Si", "Si", "Si", "Si", "Si", "Si", "Si", "Zr", "Zr", "Zr", "Zr", "Ga", "Zr", "Zr", "Ga", "Ga", "Ga", "Ga", "Ga", "Ga", "Ga", "Ga", "Ga", "Ga", "Ga", "Zr", "Zr", "Zr", "Zr", "Zr", "Zr", "Ga", "Ga", "Ga", "Ga", "Ga", "Ga", "Ga", "Ga", "Ga", "Ga", "Ga", "Ga", "Zr", "Zr", "Zr", "Zr", "Zr", "Zr", "Ga", "Ga", "Ga"], "cartesian_positions_angstrom": [[-3.558, 4.649, -15.127], [2.939, 6.869, -15.088], [-3.192, 8.674, -15.065], [1.039, 4.648, -15.032], [-5.229, 6.941, -14.994], [0.869, 8.622, -14.989], [-1.136, 2.54, -15.033], [-0.916, 10.826, -14.926], [-1.155, 6.849, -14.978], [-0.997, 4.612, -13.37], [5.005, 6.655, -12.999], [2.882, 9.14, -13.002], [0.989, 6.52, -12.896], [-3.266, 6.257, -12.961], [-1.287, 8.95, -12.868], [1.228, 2.915, -12.738], [3.187, 4.943, -11.919], [3.085, 7.358, -11.543], [-0.12, 4.624, -11.535], [-3.072, 7.974, -11.525], [0.048, 1.426, -11.441], [-3.305, 4.609, -11.473], [0.006, 7.876, -11.428], [-1.667, 4.616, -10.455], [4.634, 7.642, -10.373], [1.541, 7.696, -10.359], [-1.545, 7.752, -10.356], [-4.597, 7.691, -10.343], [1.346, 4.633, -10.359], [-1.116, 10.774, -10.28], [1.402, 10.775, -10.278], [-1.571, 3.071, -9.321], [-1.571, 6.161, -9.314], [1.508, 6.161, -9.255], [1.518, 3.09, -9.258], [1.547, 9.208, -9.228], [4.653, 6.157, -9.223], [-4.609, 6.181, -9.221], [-1.516, 9.243, -9.216], [-0.031, 3.081, -8.189], [3.079, 6.139, -8.182], [-3.072, 3.071, -8.176], [-0.036, 6.158, -8.182], [-3.071, 6.165, -8.171], [3.077, 3.107, -8.177], [0.014, 0.029, -8.127], [0.011, 9.209, -8.131], [-0.021, 4.618, -7.093], [-3.07, 4.617, -7.085], [3.08, 7.687, -7.088], [-3.078, 7.71, -7.086], [3.072, 4.623, -7.075], [0.013, 10.776, -7.07], [-0.007, 1.563, -7.063], [-0.009, 7.677, -7.061], [1.529, 4.62, -5.997], [1.542, 7.687, -5.99], [1.541, 1.552, -5.99], [-1.544, 4.618, -5.988], [-4.609, 4.618, -5.987], [-1.538, 10.776, -5.989], [4.611, 7.699, -5.984], [-1.547, 7.698, -5.984], [-1.542, 3.081, -4.896], [-1.543, 6.156, -4.897], [-4.616, 6.162, -4.902], [1.538, 3.085, -4.899], [1.538, 6.153, -4.899], [1.541, 9.232, -4.901], [-1.54, 9.238, -4.898], [4.618, 6.158, -4.898], [0.0, 0.0, -3.81], [0.0, 3.079, -3.81], [-3.079, 3.079, -3.81], [-3.079, 6.157, -3.81], [3.079, 3.079, -3.81], [3.079, 6.157, -3.81], [0.0, 6.157, -3.81], [0.0, 9.236, -3.81], [0.0, 1.539, -2.721], [0.0, 4.618, -2.721], [-3.079, 4.618, -2.721], [-3.079, 7.696, -2.721], [3.079, 4.618, -2.721], [3.079, 7.696, -2.721], [0.0, 7.696, -2.721], [0.0, 10.775, -2.721], [1.539, 10.775, -1.633], [1.539, 1.539, -1.633], [4.618, 7.696, -1.633], [-1.539, 4.618, -1.633], [-1.539, 7.696, -1.633], [4.618, 4.618, -1.633], [1.539, 4.618, -1.633], [1.539, 7.696, -1.633], [-4.618, 6.157, -0.544], [1.539, 3.079, -0.544], [-1.539, 3.079, -0.544], [-1.539, 6.157, -0.544], [-1.539, 9.236, -0.544], [4.618, 6.157, -0.544], [1.539, 6.157, -0.544], [1.539, 9.236, -0.544], [-3.079, 3.079, 0.544], [-3.079, 6.157, 0.544], [0.0, 0.0, 0.544], [0.0, 3.079, 0.544], [0.0, 6.157, 0.544], [0.0, 9.236, 0.544], [3.079, 3.079, 0.544], [3.079, 6.157, 0.544], [-3.079, 4.618, 1.633], [-3.079, 7.696, 1.633], [0.0, 1.539, 1.633], [0.0, 4.618, 1.633], [0.0, 7.696, 1.633], [0.0, 10.775, 1.633], [3.079, 4.618, 1.633], [3.079, 7.696, 1.633], [4.618, 7.696, 2.721], [-1.539, 4.618, 2.721], [-4.618, 4.618, 2.721], [1.539, 1.539, 2.721], [1.539, 4.618, 2.721], [1.539, 7.696, 2.721], [-1.539, 7.696, 2.721], [4.618, 4.618, 2.721], [-1.539, 3.079, 3.81], [-1.539, 6.157, 3.81], [-4.618, 6.157, 3.81], [1.539, 3.079, 3.81], [1.539, 6.157, 3.81], [1.539, 9.236, 3.81], [-1.539, 9.236, 3.81], [4.618, 6.157, 3.81], [-0.002, -0.013, 4.901], [-0.001, 3.088, 4.894], [-3.077, 3.082, 4.898], [-3.076, 6.144, 4.901], [3.08, 3.087, 4.894], [3.078, 6.157, 4.901], [0.001, 6.157, 4.901], [-0.001, 9.239, 4.899], [-0.006, 1.542, 5.96], [-3.071, 7.699, 5.96], [0.006, 7.702, 5.984], [3.074, 7.702, 5.983], [0.004, 4.624, 6.001], [3.076, 4.623, 6.001], [-0.009, 10.759, 6.01], [-3.069, 4.602, 6.01], [-4.617, 7.688, 7.015], [-1.537, 1.545, 7.05], [-1.541, 7.702, 7.051], [1.54, 4.63, 7.092], [1.54, 10.748, 7.1], [4.602, 4.611, 7.113], [-1.522, 4.611, 7.112], [1.54, 7.72, 7.077], [-4.616, 6.16, 8.086], [1.54, 3.079, 8.137], [4.611, 6.178, 8.154], [-1.531, 6.177, 8.155], [-1.507, 3.056, 8.188], [-1.571, 9.213, 8.19], [1.54, 6.171, 8.183], [1.54, 9.219, 8.222], [-3.113, 6.31, 9.217], [0.036, 0.158, 9.216], [-3.131, 8.907, 9.243], [0.052, 2.744, 9.239], [-0.008, 6.411, 9.254], [3.09, 6.412, 9.254], [3.121, 9.119, 9.326], [-0.039, 9.119, 9.328], [1.555, 5.012, 11.438], [-4.604, 7.389, 11.374], [-2.544, 4.919, 11.53], [-0.519, 11.077, 11.526], [1.546, 9.28, 11.712], [3.527, 7.44, 11.625], [-0.428, 7.435, 11.625], [-0.485, 3.114, 11.728], [-2.567, 9.266, 11.732], [1.553, 3.088, 13.54], [3.578, 5.255, 13.588], [-0.476, 5.254, 13.591], [-2.575, 7.099, 13.556], [-4.61, 5.338, 13.567], [-0.482, 0.945, 13.557], [1.55, 7.071, 13.635], [-2.598, 3.124, 13.659], [-0.456, 9.282, 13.656], [-2.565, 4.985, 15.67], [1.552, 4.954, 15.669], [-0.494, 11.141, 15.678], [3.61, 7.401, 15.677], [-4.607, 7.426, 15.689], [-0.507, 7.399, 15.683], [-0.509, 3.116, 15.719], [-2.545, 9.272, 15.714], [1.55, 9.263, 15.732], [-2.569, 3.118, 17.756], [1.563, 3.12, 17.766], [-0.516, 9.276, 17.762], [3.606, 5.284, 17.764], [-4.598, 5.286, 17.758], [-0.507, 5.266, 17.757], [-2.542, 7.095, 17.766], [1.561, 7.093, 17.752], [-0.513, 0.947, 17.759], [-2.546, 4.973, 19.871], [1.556, 4.974, 19.841], [-0.514, 11.126, 19.828], [3.6, 7.407, 19.847], [-4.617, 7.392, 19.798], [-0.486, 7.403, 19.792], [-0.514, 3.11, 19.708], [-2.559, 9.255, 19.892], [1.571, 9.276, 19.835]]}}, {"contact_face": "(010)", "contact_strains_percent": [-2.3, -5.7], "area_angstrom2": 75.8, "formula": "C72Ga50Si80Zr34", "electron_barrier_eV": 0.36, "hole_barrier_eV": 1.86, "interface_energy_J_per_m2": 2.18, "k_mesh": [4, 4, 1], "largest_force_eV_per_angstrom": 0.044, "relaxation_settled": true, "thickest_mixed_layer_angstrom": 0.0, "contact_atoms": 84, "contact_atoms_over_3.6_angstrom_from_the_semiconductors": 64, "structure_from_the_learned_potential": {"lattice_angstrom": [[6.157, 6.157, 0.0], [-6.157, 6.157, 0.0], [-0.005, 0.04, 41.472]], "species": ["Zr", "Zr", "Zr", "Zr", "Zr", "Ga", "Ga", "Ga", "Ga", "Ga", "Ga", "Ga", "Ga", "Ga", "Ga", "Zr", "Zr", "Zr", "Zr", "Zr", "Zr", "Zr", "Si", "Si", "Si", "Si", "Si", "Si", "Si", "Si", "C", "C", "C", "C", "C", "C", "C", "C", "Si", "Si", "Si", "Si", "Si", "Si", "Si", "Si", "C", "C", "C", "C", "C", "C", "C", "C", "Si", "Si", "Si", "Si", "Si", "Si", "Si", "Si", "C", "C", "C", "C", "C", "C", "C", "C", "Si", "Si", "Si", "Si", "Si", "Si", "Si", "Si", "C", "C", "C", "C", "C", "C", "C", "C", "Si", "Si", "Si", "Si", "Si", "Si", "Si", "Si", "C", "C", "C", "C", "C", "C", "C", "C", "Si", "Si", "Si", "Si", "Si", "Si", "Si", "Si", "C", "C", "C", "C", "C", "C", "C", "C", "Si", "Si", "Si", "Si", "Si", "Si", "Si", "Si", "C", "C", "C", "C", "C", "C", "C", "C", "Si", "Si", "Si", "Si", "Si", "Si", "Si", "Si", "C", "C", "C", "C", "C", "C", "C", "C", "Si", "Si", "Si", "Si", "Si", "Si", "Si", "Si", "C", "C", "C", "C", "C", "C", "C", "C", "Si", "Si", "Si", "Si", "Si", "Si", "Si", "Si", "Zr", "Zr", "Zr", "Zr", "Zr", "Zr", "Zr", "Ga", "Ga", "Ga", "Ga", "Ga", "Ga", "Ga", "Ga", "Ga", "Ga", "Zr", "Zr", "Zr", "Zr", "Zr", "Ga", "Ga", "Ga", "Ga", "Ga", "Ga", "Ga", "Ga", "Ga", "Ga", "Zr", "Zr", "Zr", "Zr", "Zr", "Ga", "Ga", "Ga", "Ga", "Ga", "Ga", "Ga", "Ga", "Ga", "Ga", "Zr", "Zr", "Zr", "Zr", "Zr", "Ga", "Ga", "Ga", "Ga", "Ga", "Ga", "Ga", "Ga", "Ga", "Ga"], "cartesian_positions_angstrom": [[-4.319, 7.09, -15.912], [-1.789, 2.158, -15.909], [0.61, 9.538, -15.895], [-0.568, 5.865, -15.895], [3.102, 4.623, -15.849], [-3.054, 4.622, -15.478], [1.887, 7.057, -15.303], [-1.845, 8.348, -15.295], [5.521, 5.866, -15.27], [0.683, 3.384, -15.259], [2.524, 8.924, -13.785], [-2.473, 6.478, -13.784], [0.029, 1.544, -13.524], [-1.269, 10.124, -13.489], [1.32, 5.281, -13.486], [-4.96, 5.141, -13.145], [-1.142, 4.107, -13.116], [0.016, 7.704, -12.91], [3.725, 6.513, -12.745], [2.487, 2.748, -12.709], [-3.022, 6.163, -11.169], [3.025, 9.237, -11.16], [1.358, 4.502, -10.425], [-1.361, 10.891, -10.422], [-1.214, 7.853, -10.374], [1.059, 10.819, -10.345], [1.211, 7.55, -10.373], [-1.181, 1.444, -10.355], [1.186, 1.641, -10.347], [-1.063, 4.582, -10.336], [-1.52, 6.198, -9.318], [1.517, 9.206, -9.318], [-4.602, 6.186, -9.278], [1.521, 6.075, -9.281], [-1.557, 3.058, -9.278], [-1.524, 9.325, -9.278], [4.65, 6.159, -9.189], [1.505, 3.084, -9.183], [3.076, 6.147, -8.201], [3.078, 3.096, -8.198], [-3.066, 6.168, -8.174], [3.064, 9.231, -8.173], [-0.003, 6.149, -8.171], [0.003, 9.253, -8.171], [-6.134, 6.165, -8.132], [-0.025, 3.079, -8.13], [-3.079, 4.62, -7.104], [3.062, 7.692, -7.102], [-3.064, 7.706, -7.102], [-0.001, 7.7, -7.099], [3.078, 4.621, -7.089], [-0.026, 4.626, -7.068], [0.024, 10.775, -7.069], [-0.0, 1.542, -7.053], [-1.536, 7.699, -5.994], [1.534, 7.696, -5.994], [4.618, 4.619, -5.994], [1.539, 4.621, -5.994], [4.607, 7.692, -5.988], [-4.608, 7.703, -5.987], [-4.611, 4.618, -5.981], [-1.548, 4.621, -5.981], [-1.546, 3.078, -4.903], [-1.543, 6.161, -4.902], [-4.612, 6.16, -4.903], [1.542, 3.083, -4.903], [1.538, 6.159, -4.905], [1.543, 9.234, -4.903], [-1.538, 9.236, -4.906], [4.614, 6.156, -4.903], [0.0, 0.0, -3.81], [0.0, 3.079, -3.81], [-3.079, 3.079, -3.81], [-3.079, 6.157, -3.81], [3.079, 3.079, -3.81], [3.079, 6.157, -3.81], [0.0, 6.157, -3.81], [0.0, 9.236, -3.81], [0.0, 1.539, -2.721], [0.0, 4.618, -2.721], [-3.079, 4.618, -2.721], [-3.079, 7.696, -2.721], [3.079, 4.618, -2.721], [3.079, 7.696, -2.721], [0.0, 7.696, -2.721], [0.0, 10.775, -2.721], [1.539, 10.775, -1.633], [1.539, 1.539, -1.633], [4.618, 7.696, -1.633], [-1.539, 4.618, -1.633], [-1.539, 7.696, -1.633], [4.618, 4.618, -1.633], [1.539, 4.618, -1.633], [1.539, 7.696, -1.633], [-4.618, 6.157, -0.544], [1.539, 3.079, -0.544], [-1.539, 3.079, -0.544], [-1.539, 6.157, -0.544], [-1.539, 9.236, -0.544], [4.618, 6.157, -0.544], [1.539, 6.157, -0.544], [1.539, 9.236, -0.544], [-3.079, 3.079, 0.544], [-3.079, 6.157, 0.544], [0.0, 0.0, 0.544], [0.0, 3.079, 0.544], [0.0, 6.157, 0.544], [0.0, 9.236, 0.544], [3.079, 3.079, 0.544], [3.079, 6.157, 0.544], [-3.079, 4.618, 1.633], [-3.079, 7.696, 1.633], [0.0, 1.539, 1.633], [0.0, 4.618, 1.633], [0.0, 7.696, 1.633], [0.0, 10.775, 1.633], [3.079, 4.618, 1.633], [3.079, 7.696, 1.633], [4.618, 7.696, 2.721], [-1.539, 4.618, 2.721], [-4.618, 4.618, 2.721], [1.539, 1.539, 2.721], [1.539, 4.618, 2.721], [1.539, 7.696, 2.721], [-1.539, 7.696, 2.721], [4.618, 4.618, 2.721], [-1.539, 3.079, 3.81], [-1.539, 6.157, 3.81], [-4.618, 6.157, 3.81], [1.539, 3.079, 3.81], [1.539, 6.157, 3.81], [1.539, 9.236, 3.81], [-1.539, 9.236, 3.81], [4.618, 6.157, 3.81], [-0.0, -0.001, 4.9], [0.0, 3.076, 4.9], [-3.074, 3.067, 4.895], [-3.082, 6.164, 4.895], [3.078, 3.079, 4.9], [3.08, 6.152, 4.901], [0.001, 6.161, 4.89], [-0.0, 9.228, 4.89], [-3.078, 4.616, 5.959], [-0.004, 10.75, 5.976], [0.003, 4.638, 5.976], [-0.001, 1.538, 5.993], [3.079, 4.615, 6.003], [3.083, 7.68, 6.008], [-3.081, 7.708, 6.008], [0.001, 7.695, 6.013], [1.544, 10.75, 7.036], [-1.544, 4.637, 7.038], [1.527, 4.617, 7.076], [-1.527, 10.769, 7.078], [1.548, 7.679, 7.083], [-1.545, 7.706, 7.084], [1.528, 1.538, 7.1], [-1.527, 1.532, 7.104], [-4.619, 6.123, 8.088], [-1.54, 3.104, 8.092], [1.456, 3.09, 8.18], [4.701, 6.136, 8.185], [1.567, 9.219, 8.184], [-1.562, 6.169, 8.186], [1.573, 6.13, 8.227], [-1.575, 9.253, 8.23], [0.048, 9.714, 9.241], [-3.178, 5.811, 9.252], [-0.044, 5.67, 9.252], [-2.98, 3.439, 9.262], [3.232, 5.826, 9.282], [2.919, 3.395, 9.289], [-0.112, 3.254, 9.315], [0.116, 12.134, 9.325], [1.543, 7.634, 10.072], [-1.533, 7.758, 10.078], [-4.285, 7.132, 11.606], [-1.874, 2.192, 11.645], [3.09, 4.642, 11.821], [0.539, 9.627, 12.036], [-0.507, 5.856, 12.082], [5.5, 5.917, 12.364], [0.672, 3.398, 12.387], [-3.066, 4.67, 12.448], [-1.873, 8.328, 12.687], [1.901, 7.138, 12.693], [0.012, 1.574, 14.032], [2.493, 9.01, 14.269], [-2.474, 6.466, 14.288], [-1.266, 10.23, 14.273], [1.288, 5.247, 14.309], [-1.186, 4.015, 14.751], [-4.954, 5.299, 14.749], [2.437, 2.773, 14.794], [3.745, 6.543, 14.796], [0.01, 7.743, 14.847], [-4.306, 7.108, 16.778], [3.09, 4.661, 16.765], [-0.614, 5.882, 16.784], [-1.828, 2.215, 16.779], [0.635, 9.598, 16.785], [5.558, 5.902, 16.792], [0.627, 3.43, 16.792], [-3.065, 4.665, 16.764], [1.87, 7.127, 16.79], [-1.843, 8.364, 16.791], [-4.905, 5.272, 18.78], [2.478, 2.812, 18.774], [-1.224, 4.047, 18.781], [3.708, 6.508, 18.773], [0.014, 7.739, 18.778], [0.013, 1.581, 19.284], [1.245, 5.276, 19.283], [-2.45, 6.509, 19.291], [2.476, 8.97, 19.293], [-1.219, 10.203, 19.291], [5.557, 5.894, 21.09], [0.63, 3.43, 21.087], [-3.064, 4.662, 21.107], [1.863, 7.122, 21.087], [-1.834, 8.357, 21.09], [-4.292, 7.127, 21.59], [3.093, 4.663, 21.596], [-0.598, 5.897, 21.592], [-1.836, 2.198, 21.591], [0.628, 9.584, 21.593], [2.476, 2.822, 23.605], [3.709, 6.51, 23.606], [0.014, 7.744, 23.591], [-1.203, 4.053, 23.58], [-4.924, 5.277, 23.579], [0.018, 1.591, 23.575], [1.258, 5.277, 23.593], [-2.446, 6.52, 23.589], [2.482, 8.976, 23.591], [-1.223, 10.221, 23.592]]}, "structure_relaxed_in_r2scan": {"lattice_angstrom": [[6.157, 6.157, 0.0], [-6.157, 6.157, 0.0], [-0.006, 0.042, 41.282]], "species": ["Zr", "Zr", "Zr", "Zr", "Zr", "Ga", "Ga", "Ga", "Ga", "Ga", "Ga", "Ga", "Ga", "Ga", "Ga", "Zr", "Zr", "Zr", "Zr", "Zr", "Zr", "Zr", "Si", "Si", "Si", "Si", "Si", "Si", "Si", "Si", "C", "C", "C", "C", "C", "C", "C", "C", "Si", "Si", "Si", "Si", "Si", "Si", "Si", "Si", "C", "C", "C", "C", "C", "C", "C", "C", "Si", "Si", "Si", "Si", "Si", "Si", "Si", "Si", "C", "C", "C", "C", "C", "C", "C", "C", "Si", "Si", "Si", "Si", "Si", "Si", "Si", "Si", "C", "C", "C", "C", "C", "C", "C", "C", "Si", "Si", "Si", "Si", "Si", "Si", "Si", "Si", "C", "C", "C", "C", "C", "C", "C", "C", "Si", "Si", "Si", "Si", "Si", "Si", "Si", "Si", "C", "C", "C", "C", "C", "C", "C", "C", "Si", "Si", "Si", "Si", "Si", "Si", "Si", "Si", "C", "C", "C", "C", "C", "C", "C", "C", "Si", "Si", "Si", "Si", "Si", "Si", "Si", "Si", "C", "C", "C", "C", "C", "C", "C", "C", "Si", "Si", "Si", "Si", "Si", "Si", "Si", "Si", "C", "C", "C", "C", "C", "C", "C", "C", "Si", "Si", "Si", "Si", "Si", "Si", "Si", "Si", "Zr", "Zr", "Zr", "Zr", "Zr", "Zr", "Zr", "Ga", "Ga", "Ga", "Ga", "Ga", "Ga", "Ga", "Ga", "Ga", "Ga", "Zr", "Zr", "Zr", "Zr", "Zr", "Ga", "Ga", "Ga", "Ga", "Ga", "Ga", "Ga", "Ga", "Ga", "Ga", "Zr", "Zr", "Zr", "Zr", "Zr", "Ga", "Ga", "Ga", "Ga", "Ga", "Ga", "Ga", "Ga", "Ga", "Ga", "Zr", "Zr", "Zr", "Zr", "Zr", "Ga", "Ga", "Ga", "Ga", "Ga", "Ga", "Ga", "Ga", "Ga", "Ga"], "cartesian_positions_angstrom": [[-4.329, 7.083, -15.89], [-1.788, 2.157, -15.89], [0.609, 9.54, -15.862], [-0.572, 5.858, -15.86], [3.097, 4.619, -15.871], [-3.058, 4.62, -15.478], [1.894, 7.059, -15.336], [-1.857, 8.338, -15.33], [5.506, 5.862, -15.251], [0.689, 3.377, -15.247], [2.527, 8.882, -13.774], [-2.487, 6.513, -13.768], [0.021, 1.54, -13.505], [-1.294, 10.104, -13.565], [1.331, 5.295, -13.566], [-4.964, 5.09, -13.176], [-1.152, 4.147, -13.16], [0.02, 7.701, -12.913], [3.744, 6.458, -12.718], [2.449, 2.785, -12.706], [-3.015, 6.162, -11.135], [3.019, 9.231, -11.138], [1.369, 4.467, -10.431], [-1.367, 10.926, -10.427], [-1.197, 7.839, -10.364], [1.048, 10.82, -10.37], [1.198, 7.559, -10.36], [-1.178, 1.415, -10.354], [1.182, 1.667, -10.356], [-1.048, 4.572, -10.364], [-1.515, 6.18, -9.308], [1.517, 9.215, -9.308], [-4.615, 6.182, -9.281], [1.529, 6.067, -9.294], [-1.541, 3.054, -9.278], [-1.528, 9.327, -9.291], [4.656, 6.162, -9.153], [1.502, 3.075, -9.153], [3.079, 6.145, -8.199], [3.079, 3.092, -8.198], [-3.069, 6.16, -8.176], [3.07, 9.233, -8.176], [0.008, 6.139, -8.172], [-0.007, 9.255, -8.171], [-6.141, 6.164, -8.112], [-0.015, 3.073, -8.111], [-3.078, 4.618, -7.1], [3.061, 7.694, -7.099], [-3.061, 7.699, -7.1], [0.0, 7.696, -7.097], [3.079, 4.619, -7.084], [-0.026, 4.624, -7.055], [0.026, 10.77, -7.056], [0.0, 1.54, -7.036], [-1.535, 7.695, -5.996], [1.536, 7.698, -5.996], [4.615, 4.618, -5.992], [1.543, 4.618, -5.992], [4.605, 7.69, -5.985], [-4.604, 7.703, -5.985], [-4.61, 4.616, -5.979], [-1.547, 4.622, -5.979], [-1.547, 3.078, -4.899], [-1.543, 6.161, -4.898], [-4.61, 6.159, -4.899], [1.544, 3.082, -4.898], [1.538, 6.16, -4.903], [1.544, 9.233, -4.898], [-1.538, 9.233, -4.903], [4.613, 6.154, -4.897], [0.0, 0.0, -3.81], [0.0, 3.079, -3.81], [-3.079, 3.079, -3.81], [-3.079, 6.157, -3.81], [3.079, 3.079, -3.81], [3.079, 6.157, -3.81], [0.0, 6.157, -3.81], [0.0, 9.236, -3.81], [0.0, 1.539, -2.721], [0.0, 4.618, -2.721], [-3.079, 4.618, -2.721], [-3.079, 7.696, -2.721], [3.079, 4.618, -2.721], [3.079, 7.696, -2.721], [0.0, 7.696, -2.721], [0.0, 10.775, -2.721], [1.539, 10.775, -1.633], [1.539, 1.539, -1.633], [4.618, 7.696, -1.633], [-1.539, 4.618, -1.633], [-1.539, 7.696, -1.633], [4.618, 4.618, -1.633], [1.539, 4.618, -1.633], [1.539, 7.696, -1.633], [-4.618, 6.157, -0.544], [1.539, 3.079, -0.544], [-1.539, 3.079, -0.544], [-1.539, 6.157, -0.544], [-1.539, 9.236, -0.544], [4.618, 6.157, -0.544], [1.539, 6.157, -0.544], [1.539, 9.236, -0.544], [-3.079, 3.079, 0.544], [-3.079, 6.157, 0.544], [0.0, 0.0, 0.544], [0.0, 3.079, 0.544], [0.0, 6.157, 0.544], [0.0, 9.236, 0.544], [3.079, 3.079, 0.544], [3.079, 6.157, 0.544], [-3.079, 4.618, 1.633], [-3.079, 7.696, 1.633], [0.0, 1.539, 1.633], [0.0, 4.618, 1.633], [0.0, 7.696, 1.633], [0.0, 10.775, 1.633], [3.079, 4.618, 1.633], [3.079, 7.696, 1.633], [4.618, 7.696, 2.721], [-1.539, 4.618, 2.721], [-4.618, 4.618, 2.721], [1.539, 1.539, 2.721], [1.539, 4.618, 2.721], [1.539, 7.696, 2.721], [-1.539, 7.696, 2.721], [4.618, 4.618, 2.721], [-1.539, 3.079, 3.81], [-1.539, 6.157, 3.81], [-4.618, 6.157, 3.81], [1.539, 3.079, 3.81], [1.539, 6.157, 3.81], [1.539, 9.236, 3.81], [-1.539, 9.236, 3.81], [4.618, 6.157, 3.81], [0.0, 0.002, 4.905], [-0.0, 3.077, 4.905], [-3.074, 3.069, 4.899], [-3.082, 6.167, 4.899], [3.08, 3.082, 4.907], [3.078, 6.154, 4.907], [0.002, 6.164, 4.894], [-0.002, 9.23, 4.894], [-3.078, 4.618, 5.957], [-0.007, 10.75, 5.975], [0.008, 4.644, 5.974], [0.0, 1.54, 6.0], [3.079, 4.618, 6.01], [3.081, 7.68, 6.012], [-3.08, 7.712, 6.012], [0.0, 7.697, 6.016], [1.545, 10.763, 7.032], [-1.542, 4.632, 7.033], [1.525, 4.611, 7.089], [-1.524, 10.784, 7.09], [1.543, 7.688, 7.092], [-1.542, 7.705, 7.093], [1.53, 1.54, 7.114], [-1.529, 1.54, 7.115], [-4.616, 6.123, 8.077], [-1.54, 3.114, 8.077], [1.459, 3.088, 8.205], [4.7, 6.149, 8.209], [1.568, 9.237, 8.193], [-1.564, 6.157, 8.198], [1.568, 6.134, 8.232], [-1.568, 9.26, 8.232], [0.046, 9.735, 9.275], [-3.204, 5.8, 9.275], [-0.041, 5.657, 9.285], [-2.954, 3.444, 9.273], [3.223, 5.811, 9.289], [2.93, 3.423, 9.297], [-0.131, 3.252, 9.336], [0.134, 12.141, 9.341], [1.539, 7.649, 10.04], [-1.531, 7.751, 10.033], [-4.312, 7.099, 11.639], [-1.838, 2.213, 11.661], [3.08, 4.654, 11.844], [0.522, 9.569, 12.093], [-0.509, 5.905, 12.126], [5.498, 5.911, 12.431], [0.67, 3.401, 12.435], [-3.074, 4.66, 12.489], [-1.897, 8.323, 12.683], [1.911, 7.147, 12.692], [0.011, 1.576, 14.055], [2.492, 9.012, 14.307], [-2.477, 6.464, 14.316], [-1.273, 10.227, 14.309], [1.292, 5.247, 14.326], [-1.184, 4.008, 14.754], [-4.956, 5.308, 14.756], [2.434, 2.776, 14.786], [3.743, 6.54, 14.787], [0.008, 7.739, 14.825], [-4.308, 7.103, 16.753], [3.087, 4.66, 16.747], [-0.603, 5.884, 16.764], [-1.829, 2.216, 16.753], [0.624, 9.592, 16.763], [5.559, 5.905, 16.785], [0.619, 3.413, 16.783], [-3.068, 4.66, 16.746], [1.876, 7.13, 16.779], [-1.856, 8.348, 16.78], [-4.908, 5.276, 18.763], [2.466, 2.813, 18.752], [-1.226, 4.044, 18.763], [3.713, 6.507, 18.753], [0.011, 7.74, 18.747], [0.012, 1.582, 19.201], [1.244, 5.278, 19.16], [-2.451, 6.514, 19.176], [2.475, 8.964, 19.178], [-1.221, 10.2, 19.163], [5.556, 5.89, 21.033], [0.626, 3.431, 21.031], [-3.066, 4.661, 21.064], [1.863, 7.124, 21.016], [-1.838, 8.356, 21.014], [-4.294, 7.131, 21.446], [3.09, 4.661, 21.439], [-0.598, 5.902, 21.434], [-1.837, 2.192, 21.447], [0.624, 9.576, 21.435], [2.476, 2.81, 23.45], [3.706, 6.513, 23.45], [0.013, 7.74, 23.446], [-1.202, 4.056, 23.427], [-4.929, 5.267, 23.426], [0.014, 1.583, 23.417], [1.249, 5.273, 23.419], [-2.452, 6.498, 23.431], [2.48, 8.984, 23.432], [-1.224, 10.208, 23.418]]}}], "notes_on_the_results": {"notes": ["the search could add or remove atoms at the chemical potentials given, as if from a reservoir, and the interface energy includes what that gained; had the two crystals been their only source, with pure elements left over, the same cells would give 2.93 J/m², or less if those elements reacted in turn"]}, "run_times": ["structure search with the learned potential PET-MAD, 3 runs (210 to 236 atoms): 935 to 1,251 s each on 16 vCPUs (AMD EPYC).", "r²SCAN relaxation in our DFT code, 3 runs (210 to 236 atoms): 173 to 450 s each on 16 vCPUs (AMD EPYC, Intel Xeon).", "r²SCAN single point in our DFT code (210 atoms): 725 s on 16 vCPUs (AMD EPYC).", "r²SCAN single point in our DFT code (220 atoms): 301 s on 16 vCPUs (AMD EPYC).", "r²SCAN single point in our DFT code (236 atoms): 284 s on 60 vCPUs (AMD EPYC)."]}